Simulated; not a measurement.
{"material": "amorphous In₆₈Ga₂₅Al₇ oxide", "family": "amorphous oxide semiconductors", "design": {"base": "In", "second": "Ga", "second_percent": 25, "third": "Al", "third_percent": 7, "fourth": null, "fourth_percent": 0}, "nominal_atomic_percent": {"Al": 2.8, "Ga": 10.0, "In": 27.2, "O": 60.0}, "method": "One cell of this glass, which learned potentials quenched from the melt and DFT then relaxed. One cell's values scatter about the glass's. Springs kept the hot anions from pairing. So fast a quench leaves more disorder than a real glass has, and the composition may really crystallise or unmix. VASP then calculated the cells in r²SCAN+rVV10 at one k-point, without spin. A cell counts as relaxed if no force is over 0.15 eV/Å. A learned potential proposes how the ions follow a strain or a field, and directions in which it slides are pinned. That can leave one cell's modulus a fifth too high. The moduli are Voigt's averages, an upper bound. Neighbours are counted within 1.32 times the cation's usual distance to its three nearest anions, and their means are over the cations. The mean bond length averages each kind of bond's median. The formation energy is from the elements' crystals and molecules, whose runs had their own cutoff and k-meshes, with no correction. The electrons' responses are plain r²SCAN's. ε∞ is from our DFT code, by perturbation theory on a 3×3×3 mesh, with the cells as VASP had relaxed them. The ions' part of κ is VASP's, with Born charges from a finite field at one k-point. The spectrum is VASP's, of independent electrons on a 3×3×3 mesh, with the empty bands raised by HSE06's shift. Tauc's line is fitted where α is 30,000 to 200,000 per cm, and no gap is given where it ends well below the cells' lowest transitions. The index is at 633 nm, from our DFT code's ε∞, with that spectrum's dispersion.", "check_against_measurements": {"summary": "Against measurements on dense films and bulk glasses of oxides and oxynitrides, this method's mean error, and its root-mean-square error in a change, were: density 1% low and 5% (45 cases); Young's modulus 18% low and 21% (29 cases); index 1% high and 3% (34 cases); dielectric constant κ 3% low and 37% (76 cases); Tauc gap 13% low and 23% (31 cases, and 1 with no value). Over amorphous materials of all sorts, they were 1% high and 2% for 50 bond lengths, and 1% high and 13% for 53 coordination numbers. No formation energy or thermal conductivity was compared. Those cases had ε∞ from VASP's finite field at one k-point, so the index and κ with our DFT code's ε∞ haven't been compared with measurements.", "properties": {"density": {"bar": "met", "least_change_taken_as_resolved": "12%"}, "Young's modulus": {"bar": "missed, with an error in a change of 21% (23% among films), against a bar of 11% and 64% for predicting no change", "least_change_taken_as_resolved": "26%"}, "refractive index": {"bar": "missed, with an error in a change of 4.1% among films, against a bar of 3.5% and 19% for predicting no change", "least_change_taken_as_resolved": "7%"}, "dielectric constant κ": {"bar": "missed, with an error in a change of 37% (45% among films), against a bar of 15% and 90% for predicting no change", "least_change_taken_as_resolved": "57%"}, "mean bond length": {"bar": "missed, with an error in a change of 2.7% among films, against a bar of 2% and 22% for predicting no change", "least_change_taken_as_resolved": "4%"}, "mean coordination number": {"bar": "missed, with an error in a change of 13% (15% among films), against a bar of 10% and 69% for predicting no change", "least_change_taken_as_resolved": "17%"}}}, "atoms_in_the_cell": {"Al": 3, "Ga": 10, "In": 27, "O": 60}, "density_g_per_cm3": 6.143, "youngs_modulus_gpa": 102.277, "mean_coordination": 5.2, "mean_bond_length_angstrom": 2.074, "formation_energy_ev_per_atom": -1.933, "static_dielectric_constant": 15.214, "refractive_index": 2.068, "bulk_modulus_gpa": 97.963, "shear_modulus_gpa": 38.566, "electronic_dielectric_constant": 4.072, "hse06_gap_between_levels_at_gamma_ev": 2.646, "failures": [], "structure_from_the_learned_potential": {"cubic_cell_side_angstrom": 10.972, "positions_angstrom": {"Al": [[6.6, 3.856, 8.475], [8.907, 10.72, 10.834], [5.062, 9.628, 7.466]], "Ga": [[0.632, 9.162, 4.815], [4.089, 4.542, 1.32], [1.855, 6.265, 6.118], [4.271, 5.869, 4.036], [0.123, 6.135, 2.573], [1.35, 6.297, 0.085], [7.964, 1.62, 1.56], [6.589, 5.53, 10.895], [8.856, 9.492, 7.838], [3.472, 9.532, 10.308]], "In": [[5.958, 1.041, 9.763], [6.827, 6.87, 7.045], [5.117, 1.283, 3.88], [7.738, 6.699, 3.444], [2.903, 8.624, 2.083], [3.314, 1.081, 1.394], [7.098, 4.039, 5.343], [9.866, 6.522, 6.18], [10.371, 9.365, 2.102], [0.881, 3.474, 7.733], [4.106, 3.658, 6.806], [7.967, 9.539, 4.664], [6.111, 9.958, 1.712], [4.673, 9.208, 4.684], [3.559, 6.456, 9.042], [9.76, 3.429, 3.826], [10.259, 0.825, 5.505], [0.957, 0.295, 10.388], [2.277, 0.501, 7.158], [7.004, 1.131, 6.421], [0.942, 8.284, 8.651], [10.78, 3.17, 0.543], [9.244, 1.993, 8.907], [3.165, 3.079, 9.931], [6.379, 8.232, 10.06], [9.304, 5.68, 9.621], [2.022, 3.294, 4.147]], "O": [[8.268, 2.261, 4.915], [6.8, 8.597, 3.181], [2.446, 7.332, 7.464], [3.276, 5.232, 5.513], [3.843, 10.357, 6.364], [4.679, 8.68, 0.695], [6.253, 10.784, 4.901], [8.752, 5.111, 4.577], [2.845, 4.499, 8.307], [0.848, 10.471, 6.061], [7.894, 6.838, 10.834], [7.623, 2.629, 7.739], [9.07, 3.038, 1.891], [3.251, 1.842, 3.308], [1.931, 10.12, 8.92], [7.367, 8.507, 8.225], [9.655, 7.315, 2.703], [3.389, 4.651, 2.984], [0.257, 2.037, 4.135], [5.583, 6.267, 9.393], [4.59, 8.857, 8.958], [4.23, 0.356, 10.542], [10.898, 5.195, 0.908], [4.384, 2.865, 0.632], [6.023, 4.825, 7.052], [7.137, 9.976, 10.855], [10.389, 3.768, 9.431], [2.435, 7.775, 10.248], [0.456, 5.146, 6.596], [5.506, 2.584, 5.508], [8.749, 10.888, 1.719], [1.46, 7.112, 1.751], [4.321, 10.333, 2.91], [9.056, 10.814, 9.033], [2.894, 5.135, 10.907], [2.418, 2.543, 6.172], [5.672, 5.451, 1.437], [9.931, 9.917, 4.168], [10.416, 9.637, 0.053], [10.178, 1.303, 10.739], [8.155, 7.581, 5.426], [10.53, 1.935, 7.235], [1.681, 2.168, 0.492], [6.294, 1.139, 2.167], [10.225, 8.339, 7.437], [1.276, 9.467, 3.141], [5.103, 2.897, 8.769], [7.501, 4.296, 9.906], [8.543, 5.756, 7.632], [0.201, 6.579, 9.609], [6.084, 5.647, 4.315], [0.652, 7.344, 5.12], [8.595, 10.66, 6.363], [0.49, 4.707, 3.646], [6.001, 0.089, 7.92], [7.723, 1.545, 10.647], [5.46, 8.277, 6.356], [3.743, 7.603, 3.768], [2.291, 10.241, 0.743], [1.911, 1.833, 8.787]]}}, "structure_relaxed_by_dft": {"cubic_cell_side_angstrom": 10.936, "positions_angstrom": {"Al": [[6.562, 3.852, 8.469], [8.875, 10.689, 10.783], [5.009, 9.587, 7.433]], "Ga": [[0.634, 9.141, 4.804], [4.101, 4.528, 1.336], [1.848, 6.254, 6.087], [4.264, 5.851, 4.044], [0.116, 6.139, 2.607], [1.339, 6.277, 0.104], [7.943, 1.623, 1.551], [6.598, 5.488, 10.9], [8.829, 9.446, 7.799], [3.448, 9.488, 10.265]], "In": [[5.943, 1.012, 9.737], [6.798, 6.844, 6.983], [5.108, 1.31, 3.862], [7.672, 6.656, 3.403], [2.898, 8.608, 2.077], [3.303, 1.067, 1.401], [7.116, 4.019, 5.395], [9.826, 6.482, 6.112], [10.37, 9.329, 2.08], [0.878, 3.468, 7.713], [4.092, 3.645, 6.796], [7.949, 9.505, 4.611], [6.1, 9.935, 1.692], [4.67, 9.191, 4.642], [3.549, 6.433, 9.019], [9.737, 3.42, 3.804], [10.207, 0.831, 5.475], [0.955, 0.304, 10.339], [2.261, 0.508, 7.13], [6.969, 1.109, 6.398], [0.927, 8.261, 8.622], [10.755, 3.17, 0.545], [9.205, 2.008, 8.877], [3.156, 3.069, 9.915], [6.36, 8.181, 10.035], [9.269, 5.663, 9.546], [2.015, 3.291, 4.145]], "O": [[8.258, 2.24, 4.894], [6.737, 8.562, 3.161], [2.445, 7.321, 7.439], [3.267, 5.201, 5.51], [3.812, 10.323, 6.323], [4.677, 8.633, 0.686], [6.232, 10.754, 4.854], [8.728, 5.097, 4.555], [2.826, 4.486, 8.293], [0.819, 10.437, 6.073], [7.894, 6.812, 10.81], [7.582, 2.64, 7.688], [9.032, 3.056, 1.876], [3.243, 1.858, 3.303], [1.941, 10.081, 8.88], [7.368, 8.426, 8.215], [9.593, 7.306, 2.7], [3.358, 4.652, 2.98], [0.269, 2.018, 4.096], [5.561, 6.199, 9.414], [4.577, 8.791, 8.92], [4.206, 0.345, 10.502], [10.878, 5.178, 0.942], [4.401, 2.849, 0.641], [5.975, 4.818, 7.057], [7.104, 9.96, 10.781], [10.366, 3.767, 9.401], [2.423, 7.749, 10.223], [0.45, 5.135, 6.581], [5.495, 2.582, 5.503], [8.702, 10.833, 1.709], [1.427, 7.136, 1.759], [4.293, 10.316, 2.868], [9.049, 10.786, 8.984], [2.899, 5.124, 10.894], [2.404, 2.533, 6.16], [5.71, 5.426, 1.51], [9.905, 9.902, 4.134], [10.378, 9.596, 0.032], [10.147, 1.302, 10.717], [8.119, 7.559, 5.385], [10.475, 1.953, 7.199], [1.691, 2.179, 0.501], [6.262, 1.151, 2.142], [10.196, 8.287, 7.381], [1.298, 9.482, 3.139], [5.08, 2.87, 8.755], [7.504, 4.261, 9.883], [8.502, 5.691, 7.56], [0.192, 6.559, 9.58], [6.069, 5.617, 4.358], [0.652, 7.306, 5.051], [8.554, 10.614, 6.331], [0.494, 4.704, 3.673], [5.969, 0.065, 7.892], [7.713, 1.543, 10.594], [5.438, 8.258, 6.322], [3.721, 7.583, 3.766], [2.264, 10.208, 0.738], [1.896, 1.819, 8.771]]}}, "run_times": ["r²SCAN response to a field in our DFT code, 4 runs (100 atoms): 27 to 29 s each on one H100."]}